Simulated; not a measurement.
{"material": "amorphous Ge₃₂S₃₈Te₁₈Se₁₂", "nominal_atomic_percent": {"Ge": 32.0, "S": 38.0, "Se": 12.0, "Te": 18.0}, "how_its_cells_were_made": "A learned potential (a NEP) cooled 6 melts of about 100 atoms (starting temperature 1200 K) at 0.7 K/ps, under 0.3 GPa, and another, PET-MAD, annealed them. VASP, in r²SCAN+rVV10 without spin, then relaxed each glass's atoms and volume at 0 K. The melts were cooled under a load, which was chosen to bring six trial glasses near their measured densities. So fast a quench leaves more disorder than a real glass has, and the composition may really crystallise or unmix.", "cell": "Number 2 of 6. One cell's values scatter about the glass's.", "atoms_in_the_cell": {"Ge": 32, "S": 38, "Se": 12, "Te": 18}, "structure": {"method": "A learned potential's quench, last relaxed in r²SCAN+rVV10 by our DFT code.", "cubic_cell_side_angstrom": 14.474, "positions_angstrom": {"Ge": [[3.61, 6.79, 12.02], [6.1, 6.84, 3.03], [2.86, 2.81, 5.2], [6.64, 14.16, 6.63], [0.18, 10.99, 2.82], [0.57, 11.24, 6.36], [6.31, 9.33, 13.73], [2.57, 6.04, 3.59], [2.42, 12.63, 11.35], [12.05, 0.09, 13.46], [8.86, 12.74, 4.17], [6.17, 5.12, 10.62], [0.11, 2.23, 7.26], [8.83, 10.69, 11.4], [0.67, 1.15, 13.64], [8.85, 14.04, 12.28], [7.07, 13.36, 9.51], [8.87, 7.1, 11.47], [8.87, 5.1, 8.6], [5.7, 1.19, 3.81], [8.78, 10.7, 7.41], [4.06, 0.48, 13.92], [0.25, 8.92, 8.9], [1.66, 13.65, 8.6], [0.33, 7.2, 11.25], [1.74, 12.54, 0.76], [6.69, 5.56, 13.95], [11.77, 2.67, 8.44], [4.16, 5.82, 6.49], [6.73, 7.72, 6.93], [11.6, 12.47, 1.92], [12.95, 0.68, 11.16]], "S": [[6.88, 4.11, 8.76], [11.18, 1.94, 10.46], [4.88, 7.2, 8.08], [8.46, 13.22, 7.7], [7.65, 0.66, 10.72], [0.66, 2.95, 5.2], [3.54, 4.02, 3.43], [10.1, 3.74, 7.34], [13.32, 1.27, 0.45], [12.05, 12.44, 14.18], [1.84, 1.47, 8.38], [13.63, 3.9, 8.47], [3.6, 0.77, 4.8], [6.79, 7.28, 10.72], [12.49, 10.55, 2.74], [5.23, 13.92, 8.35], [1.59, 6.47, 12.91], [1.13, 13.35, 6.32], [9.89, 5.33, 10.56], [2.26, 6.64, 5.72], [3.89, 13.1, 0.79], [0.85, 13.33, 13.29], [8.78, 7.1, 7.52], [10.02, 1.05, 13.51], [1.08, 6.85, 9.17], [1.19, 10.05, 4.57], [3.93, 5.06, 10.63], [1.74, 10.34, 8.06], [0.64, 13.2, 2.59], [8.45, 10.53, 13.55], [14.35, 9.39, 11.07], [6.17, 6.09, 5.27], [12.88, 6.12, 11.42], [9.96, 8.9, 10.66], [12.87, 11.1, 6.79], [6.69, 9.84, 6.46], [4.68, 6.6, 13.98], [9.83, 11.21, 5.4]], "Se": [[3.88, 3.63, 7.2], [10.25, 12.55, 11.0], [0.28, 2.18, 11.59], [1.4, 10.22, 0.92], [7.06, 1.84, 5.92], [9.29, 11.96, 1.98], [2.47, 2.04, 0.35], [3.87, 0.12, 11.6], [3.96, 7.75, 2.68], [6.76, 11.15, 10.27], [8.73, 6.84, 13.82], [6.83, 3.76, 12.44]], "Te": [[12.21, 14.42, 3.49], [6.77, 4.58, 1.88], [11.26, 4.63, 2.45], [12.47, 4.5, 0.09], [6.41, 1.15, 0.2], [3.93, 10.65, 12.96], [12.91, 6.47, 3.93], [3.78, 9.05, 10.76], [13.72, 13.09, 9.87], [7.15, 13.02, 13.92], [12.49, 0.79, 6.85], [7.86, 8.7, 2.76], [9.68, 0.72, 4.31], [0.47, 6.74, 2.21], [6.18, 12.84, 4.41], [12.74, 8.75, 7.25], [5.93, 10.35, 1.73], [12.13, 7.09, 13.48]]}}, "density": {"method": "The volume that VASP's r²SCAN+rVV10 gave after the learned potential's quench.", "known_error": "It was about 4% under the measured density in 32 chalcogenide glasses and films.", "g_per_cm3": 3.72}, "thermal_conductivity": {"method": "Calculated by the harmonic theory of Allen and Feldman, in r²SCAN+rVV10 without spin, by our plane-wave PAW DFT code. That relaxed the cell's atoms again at its volume, to 0.003 eV/Å, and found its force constants by perturbation theory, at 300 eV and Γ. They were interpolated to 4×4×4 wavevectors, with the long-ranged forces of the Born charges. A mode's diffusivity sums its couplings to the others by the heat flux, and we gave that sum's delta function a Gaussian's standard deviation of 0.48 meV, which is four spacings of the lower half of the modes. The modes have Bose–Einstein statistics, and the structure is frozen at every temperature. Anharmonicity, the long free paths of sound waves, any electrons' heat and a film's interfaces are left out.", "known_error": "It usually reads low, and it failed its check on changes. For about 35 chalcogenide glasses and films at room temperature, it gave a median of about 0.75 of the measured value, and 0.6 to 1.15 for eight in ten. Most bulk selenides read about 0.7, as did Ge₂Sb₂Te₅, the best-measured film, while one laboratory's films and two Te-rich glasses mostly read high. It followed the changes among bulk Ge–Ga–Se glasses, but among like tellurides it did worse than assuming none. Other temperatures are unchecked, and many such glasses soften or crystallise below 600 K.", "at_300_k_w_per_m_k": 0.147, "along_x_y_and_z_at_300_k_w_per_m_k": [0.162, 0.111, 0.169], "by_temperature_w_per_m_k": {"100 K": 0.126, "150 K": 0.137, "200 K": 0.142, "250 K": 0.146, "300 K": 0.147, "400 K": 0.149, "500 K": 0.15, "600 K": 0.151}}, "dielectric_response": {"method": "Perturbation theory in r²SCAN+rVV10 by our DFT code, on one shifted k-point, with the ions' part from the harmonic modes at Γ. One soft mode can dominate that part in a cell.", "known_error": "These weren't checked against measurements, and defect levels in a quenched cell's gap can inflate them. In 99 chalcogenide cells the electronic constant was a median 6% above that of a method in VASP, and the static one 9%.", "electronic_dielectric_constant": 6.49, "static_dielectric_constant": 9.56, "mean_born_charges_e": {"Ge": 2.46, "S": -1.6, "Se": -1.03, "Te": -0.31}}, "run_times": ["r²SCAN+rVV10 relaxation, perturbation theory with a field and Allen–Feldman sums in our DFT code (100 atoms): 802 s on 16 vCPUs (AMD EPYC)."]}